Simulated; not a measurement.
{"formula": "La2Zr2O5S2", "space_group": "I4/mmm", "property": "electronic permittivity and Born charges", "method": {"name": "HSE06 perturbation theory, with the ions held, on the structure from r²SCAN", "program": "dft", "known_error": "In our tests of HSE06 on 19 crystals without moments, the electronic permittivity was typically 2% from the measured one, and at worst 35% too low."}, "notes": ["The indices and the reflectance, at normal incidence, hold well below the gap and above the vibrations, and the polarisability is by Clausius and Mossotti's relation. A single permittivity is a mean over directions, and the single index and the reflectance follow from the mean electronic permittivity. The principal indices are listed lowest first, and the birefringence is their spread.", "Tensors have x along a and y in the plane of a and b, and a Born tensor is that of the atom at its site's listed position, with a row for each direction of the field. An element's sites are numbered in the structure's order.", "The structure's stability wasn't tested in HSE06.", "The remaining notes are on the crystal's structure and ground state.", "The gap in r²SCAN is typically 20 to 30% too narrow, by our tests."], "caution": "Some of these results are doubtful; see the notes after them.", "values": {"electronic_permittivity": 4.7, "refractive_index": 2.17, "principal_refractive_indices": [2.134, 2.185, 2.185], "birefringence": 0.051, "reflectance_below_the_gap": 0.136, "electronic_polarisability_Å3_per_formula_unit": 26.1, "electronic_permittivity_tensor": [[4.77, 0, 0], [0, 4.77, 0], [0, 0, 4.56]], "born_charges_e": [{"site": "La", "mean": 3.83, "tensor": [[4.17, 0, 0], [0, 4.17, 0], [0, 0, 3.17]]}, {"site": "Zr", "mean": 5.68, "tensor": [[5.26, 0, 0], [0, 5.26, 0], [0, 0, 6.53]]}, {"site": "O1", "mean": -3.04, "tensor": [[-0.95, 0, 0], [0, -0.95, 0], [0, 0, -7.21]]}, {"site": "O2", "mean": -2.8, "tensor": [[-2.01, 0, 0], [0, -4.36, 0], [0, 0, -2.02]]}, {"site": "S", "mean": -2.4, "tensor": [[-2.58, 0, 0], [0, -2.58, 0], [0, 0, -2.05]]}]}, "structure": {"cell": {"a": 4.043, "c": 24.228}, "sites": [["La", "4e", 0, 0, 0.3293], ["Zr", "4e", 0, 0, 0.0806], ["O", "2a", 0, 0, 0], ["O", "8g", 0, 0.5, 0.1031], ["S", "4e", 0, 0, 0.2044]], "relaxed_in": "r²SCAN", "starting_structure": "a calculated one from the Alexandria database"}, "ground_state": {"method": "r²SCAN", "program": "dft", "energy_above_hull_meV_per_atom": 0, "magnetic_order": "none"}, "notes_on_the_results": {"notes": ["Those differ slightly, which adds to the error of any difference between the runs, and can by itself fail a check.", "The field's k-mesh was a little too coarse. So HSE06's response is corrected by two thirds of the change that r²SCAN shows from that mesh to a converged one, since HSE06's electronic permittivity changed by about that share in our tests. Uncorrected, the mean electronic permittivity is 4.66."]}, "run_times": {"this_property": ["HSE06 single point (11 atoms, 25 k-points): 12 s on 16 vCPUs (AMD EPYC).", "HSE06 DFPT permittivity and Born charges with their ground state (11 atoms, 25 k-points): 4.5 min on 16 vCPUs (AMD EPYC).", "r²SCAN DFPT permittivity and Born charges with their ground state (11 atoms, 25 k-points): 55 s on 4 vCPUs (AMD EPYC).", "r²SCAN DFPT permittivity and Born charges with their ground state (11 atoms, 100 k-points, further k-points of its own for the field's response): 11 s on 16 vCPUs (AMD EPYC).", "Together these used 82 vCPU-minutes."]}}